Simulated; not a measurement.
{"formula": "La2PdZrS5", "space_group": "Cmc2_1", "property": "Bader charges", "method": {"name": "r²SCAN, with Bader's analysis of the density", "program": "our DFT code", "known_error": "In our tests on over 100 crystals, our DFT code's and VASP's mean charges of an element differed by 0.01 e in the median, and by about 0.3 e at most, in perchlorates, where our DFT code's match a calculation with all the electrons."}, "notes": ["Sites are numbered by element in the order of the structure's list, and are given only where an element's atoms differ by 0.05 e or more.", "A Bader charge is not an oxidation state: in a salt it's usually smaller, and in an alloy it also counts how the atoms share the space.", "Our own script averages the atoms' charges, and gives any maximum of the density on a bond between two like atoms of a non-metal or metalloid to those atoms.", "Electrons between the atoms, as in an electride, count as an atom's unless the density has a maximum there."], "caution": "The crystal's structure or ground state is in some doubt; see the notes after the results.", "structure": {"cell": {"a": 3.912, "b": 16.818, "c": 11.82}, "sites": [["La", "4a", 0, 0.1119, 0], ["La", "4a", 0, 0.1231, 0.3749], ["Pd", "4a", 0, 0.428, 0.2531], ["Zr", "4a", 0, 0.1871, 0.6805], ["S", "4a", 0, 0.0443, 0.6354], ["S", "4a", 0, 0.2912, 0.0282], ["S", "4a", 0, 0.2993, 0.3331], ["S", "4a", 0, 0.349, 0.6839], ["S", "4a", 0, 0.4959, 0.9239]], "relaxed_in": "r²SCAN", "starting_structure": "a calculated one from the Alexandria database"}, "values": {"mean_charges_e": {"La": 1.89, "Pd": -0.04, "Zr": 2.03, "S": -1.15}, "charges_of_unlike_sites_e": {"S1": -0.91, "S2": -1.27, "S3": -1.17, "S4": -1.3, "S5": -1.11}, "mean_basin_volumes_Å3": {"La": 20.5, "Pd": 18.4, "Zr": 12.9, "S": 24.4}}, "ground_state": {"method": "r²SCAN", "program": "our DFT code", "energy_above_hull_meV_per_atom": 72, "magnetic_order": "none"}, "notes_on_the_results": {"notes": ["The remaining notes are on the crystal's structure and ground state.", "The ground state's bands, in r²SCAN, touch or overlap only slightly, and that functional can close a real gap."]}, "run_times": {"this_property": ["Our DFT code, r²SCAN single point with Bader charges (18 atoms, 240 k-points): 18 s on 16 vCPUs (AMD EPYC)."]}}